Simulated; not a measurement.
{"formula": "Ba2ZnBi5", "space_group": "I4mm", "property": "optical response and colour of a metal", "method": {"name": "r²SCAN+rVV10", "program": "dft", "known_error": "In our tests on 21 metals, its reflectance near 633 nm missed the measured one by 4 percentage points in the median, but by 19 to 28 in copper, TiN and AuAl₂, and in an earlier test by 38 in VN."}, "notes": ["The spectrum is that of independent particles, without local fields or spin–orbit coupling. The free electrons' damping isn't calculated, but taken as 0.1 eV. The transitions between bands are smeared by 0.1 eV, and their lifetimes, which would smooth peaks and dips, are left out.", "A reflectance is a flat surface's at normal incidence, and the colour is that of its mirror reflection in daylight. They and ε are means over polarisations. The film is free-standing and has that mean ε, and the sunlight is AM1.5G. The sphere is far smaller than the wavelength, and a value for a range is a mean over photon energy.", "The lowest plasmon is taken as the first energy at which ε₁ rises through zero with an ε₂ under 2, or under 5 if that zero is sharp. The strongest peak of energy loss can lie far higher. Over 8 eV ε₁ often grazes zero, so the plasmon can be many eV wide, and another zero could have counted. Its energy hasn't been tested against measurement."], "values": {"unscreened_plasma_energy_of_free_electrons_eV": 4.55, "least_unscreened_plasma_energy_over_polarisations_eV": 3.47, "polarisation_of_plasmon_and_onset": "across c", "lowest_plasmon_eV": 10.26, "interband_onset_eV": null, "reflectance_percent": {"450 nm": 54, "550 nm": 59, "633 nm": 67, "650 nm": 68}, "permittivity_at_633_nm": {"ε1": -12, "ε2": 12}, "interband_ε2": {"0.5 eV": 76, "0.75 eV": 58, "1 eV": 49, "1.25 eV": 32, "1.5 eV": 23, "2 eV": 11, "3 eV": 8.3, "5 eV": 5.3}, "plasmonic_quality_−ε1/ε2_at_633_nm": 1.0, "colour_CIELAB": {"L*": 82, "a*": 3, "b*": 6, "C*": 6}, "sunlight_absorbed_by_an_opaque_piece_percent": 33, "daylight_through_a_10_nm_film_percent": 36, "width_of_hyperbolic_range_eV": 0.0, "absorption_of_a_small_sphere_in_water_um2_per_um3": {"400 to 700 nm": 22, "700 to 1350 nm": 4.5}, "mean_interband_ε2_from_800_to_2500_nm": 46}, "structure": {"cell": {"a": 7.257, "c": 10.366}, "sites": [["Ba", "4b", 0, 0.5, 0], ["Zn", "2a", 0, 0, 0.1728], ["Bi", "2a", 0, 0, 0.4849], ["Bi", "8c", 0.2336, 0.2336, 0.749]], "relaxed_in": "r²SCAN+rVV10", "starting_structure": "a calculated one from the Alexandria database"}, "ground_state": {"method": "r²SCAN+rVV10", "program": "dft", "energy_above_hull_meV_per_atom": 118, "magnetic_order": "none"}, "notes_on_the_results": {"notes": ["The free electrons' plasma energy is 4.55 eV (5.0 across c and 3.5 along c). The plasmon is given for light polarised across c, where the crystal conducts best. With the transitions between bands, the lowest plasmon lies at 10.26 eV, where that polarisation's ε₁ rises through zero and ε₂, with the free electrons' part, is 0.67.", "For light polarised across c, the ε₂ of the transitions between bands is already over 1 at 0.3 eV, the lowest energy that is looked at, so no onset is given. A clear window, in which it stays under 1 just above the plasmon, is looked for only where the plasmon lies under 5 eV.", "At 633 nm, by axis, ε is −17 + 14i across c and −3.4 + 8.6i along c. Depending on the polarisation, it reflects 75% across c and 50% along c, a contrast of 25 points.", "The absorption of a small sphere of it in water has no strong, clear peak between 0.5 and 5 eV, but rises to 93 μm² per μm³ by 5 eV. The sphere's plasmon needs ε₁ near −3.5 and a small ε₂.", "From 2.20 eV to 3.27 eV, ε₁ is negative for one polarisation and positive for another. But to count as hyperbolic it has to be larger in size than ε₂ in both, and no such range is 0.05 eV wide. Within that stretch it comes nearest at 2.84 eV, where ε is −6.1 + 7.4i across c and 3.6 + 8.8i along c.", "The remaining notes are on the crystal's structure and ground state.", "Spin–orbit coupling takes the ground state's density of states at the Fermi level from 0.43 to 0.58 per eV per atom."]}, "run_times": {"this_property": ["r²SCAN+rVV10 single point with independent-particle optics (8 atoms, 6×6×6 k-mesh, 139 bands, k·p interpolation between the k-points): 1.8 min on 4 vCPUs (AMD EPYC)."]}}